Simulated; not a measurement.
{"formula": "Cu4NiSi2S7", "space_group": "P1", "property": "electronic permittivity and Born charges", "method": {"name": "HSE06 perturbation theory, with the ions held, on the structure from r²SCAN, in its magnetic order", "program": "dft", "known_error": "In our tests of HSE06 on 15 magnetic insulators, beside four in which it gave no value or didn't finish, the electronic permittivity was typically 6% from the measured one, and no crystal's mean error was much over 10%, except in two compounds of Eu, whose values were 20 and 51% too high."}, "notes": ["The structure's stability wasn't tested in HSE06.", "The remaining notes are on the crystal's structure and ground state.", "r²SCAN can choose the wrong magnetic order, or give one to a crystal that really has none."], "caution": "Some of these results are doubtful; see the notes after them.", "values": {"electronic_permittivity": null, "refractive_index": null, "principal_refractive_indices": null, "birefringence": null, "reflectance_below_the_gap": null, "electronic_polarisability_Å3_per_formula_unit": null, "electronic_permittivity_tensor": null, "born_charges_e": null}, "structure": {"cell": {"a": 5.259, "b": 6.297, "c": 8.149, "alpha": 97.34, "beta": 91.12, "gamma": 114.22}, "sites": [["Cu", "1a", 0, 0, 0], ["Cu", "1a", 0.13, 0.2935, 0.4271], ["Cu", "1a", 0.4179, 0.8525, 0.2955], ["Cu", "1a", 0.5774, 0.1567, 0.7214], ["Ni", "1a", 0.3073, 0.6054, 0.8704], ["Si", "1a", 0.7184, 0.4239, 0.1436], ["Si", "1a", 0.8825, 0.7225, 0.5755], ["S", "1a", 0.0859, 0.7016, 0.0808], ["S", "1a", 0.2361, 0.0014, 0.507], ["S", "1a", 0.4003, 0.3008, 0.9424], ["S", "1a", 0.5589, 0.5693, 0.3618], ["S", "1a", 0.6937, 0.8561, 0.7685], ["S", "1a", 0.8019, 0.1437, 0.2093], ["S", "1a", 0.9748, 0.4462, 0.6494]], "relaxed_in": "r²SCAN", "starting_structure": "a measured one from the Crystallography Open Database"}, "ground_state": {"method": "r²SCAN", "program": "dft", "energy_above_hull_meV_per_atom": 4, "magnetic_order": "antiferromagnetic"}, "notes_on_the_results": {"notes": ["The numbers that follow are only as calculated, and are too unsure to count as results. The response to a field didn't converge with the k-points of our usual mesh, and a run on a finer one gave no result.", "Electronic permittivity ε∞, with the ions held: principal values of 6.81, 6.96 and 7.18, with a mean of 6.98. Well below the gap and above the vibrations, the mean gives a refractive index of 2.642, and the birefringence is 0.069.", "Born charges in e, as means over directions, with their range over an element's sites: Cu +0.62 to +0.70, Ni +1.73, Si +3.08 to +3.10, S −1.62 to −1.40.", "Where the gap without exact exchange is narrow or closed, as it is here, HSE06's electronic permittivity can be far off.", "The remaining notes are on the crystal's structure and ground state.", "The crystal's relaxation began in space group C2 with 14 atoms in the primitive cell, and didn't keep that symmetry.", "The pattern of the opposed spins is in doubt, since the order that was lowest in rougher runs seems to lack a change of structure by which the ground state gained.", "Calculated moments can open a gap as narrow as this crystal's in one that is really a metal, as r²SCAN's do in TaSe₂, though a real gap may also be wider."]}, "run_times": {"this_property": ["HSE06 single point (28 atoms, 24 k-points, spin-polarised): 2.6 min on 16 vCPUs (AMD EPYC).", "HSE06 DFPT permittivity and Born charges with their ground state (28 atoms, 24 k-points, spin-polarised): 3.4 h on 32 vCPUs (AMD EPYC).", "PBEsol+U single point, 3 runs (28 atoms, spin-polarised): from 22 s (36 k-points) to 2.1 min (200 k-points) on 16 vCPUs (AMD EPYC), summing to 3.0 min.", "PBEsol+U search for the lowest filling of the orbitals (28 atoms, 8 k-points, spin-polarised, light settings): 11 min on 4 vCPUs (AMD EPYC).", "PBEsol+U single point with band energies (28 atoms, 200 k-points, bands at 286 k-points, spin-polarised): 4.8 min on 16 vCPUs (AMD EPYC).", "HSE06 DFPT permittivity and Born charges with their ground state, out of memory (28 atoms, 96 k-points, spin-polarised): 9.7 h on 32 vCPUs (AMD EPYC).", "Together these used 425 vCPU-hours."]}}